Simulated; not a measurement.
{"formula": "La6RuRh2Ir", "space_group": "R3", "property": "Mössbauer parameters", "of": {"nucleus": "193Ir"}, "method": {"name": "r²SCAN", "program": "dft", "known_error": "These runs use's own PAW data, which differ from the ground state's."}, "notes": ["Spin–orbit coupling is left out, which can move the gradients at and beside Ir. In our tests it moved some heavy elements' by next to nothing, and Bi's in Bi₂Se₃ by over half."], "structure": {"cell": {"a": 7.193, "c": 19.648}, "sites": [["La", "9b", 0.0039, 0.669, 0], ["La", "9b", 0.0037, 0.3384, 0.1657], ["Ru", "3a", 0, 0, 0.4118], ["Rh", "3a", 0, 0, 0.2512], ["Rh", "3a", 0, 0, 0.7526], ["Ir", "3a", 0, 0, 0.9142]], "relaxed_in": "r²SCAN", "starting_structure": "a calculated one from the Alexandria database"}, "values": {"sites": {"Ir": {"isomer_shift_mm_per_s": 3.31, "quadrupole_splitting_mm_per_s": -2.22, "Vzz_1e21_V_per_m2": -14.4, "asymmetry": 0, "Vzz_axis": "along c (towards a neighbouring Rh)"}}}, "ground_state": {"method": "r²SCAN", "program": "dft", "energy_above_hull_meV_per_atom": 41, "magnetic_order": "none"}, "notes_on_the_results": {"notes": ["The parameters are for atoms at rest. Velocities are for the γ ray of 73 keV. The splitting has the sign of eQVzz, for the ground level's tabulated quadrupole moment Q of +751 mb (Stone, IAEA, INDC(NDS)-0833, 2021).", "By Löwdin's projections in the DFT code, Ir's d orbitals hold 8.13 electrons, and dxy + dx²−y² − (dxz + dyz)/2 − dz² is +0.04, with z along the axis of Vzz. These counts move charge from anions to cations, so they compare only between sites with like neighbours, and to about 0.03 electron. A positive imbalance makes Vzz more positive, but uneven p orbitals, which aren't counted, often outweigh it.", "The isomer shift is against Ir metal, from the density at the nucleus by a straight line that is fitted to the measured shifts of 7 sites. So few sites make the known error itself unsure, and five of them are complex ions, which we calculated in salts of our own choice."]}, "run_times": {"this_property": ["r²SCAN single point with electric field gradients (10 atoms, 12×12×12 k-mesh): 3.7 min on 16 vCPUs (Intel Xeon).", "r²SCAN single point with electric field gradients on a coarser k-mesh as a check (10 atoms, 9×9×9 k-mesh): 4.9 min on 4 vCPUs (Intel Xeon).", "r²SCAN single point (10 atoms, 7×7×7 k-mesh): 19 s on 16 vCPUs (AMD EPYC).", "Together these used 84 vCPU-minutes."]}}